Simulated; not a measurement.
{"formula": "Tl2BaSnTe4", "space_group": "I-42m", "property": "refractive index and optical absorption", "method": {"name": "r²SCAN+rVV10 by independent particles, moved to HSE06's gap, without excitons, local fields, phonons or spin–orbit coupling", "program": "dft", "known_error": "In our tests on 54 crystals with direct gaps over 1.2 eV, it missed the refractive index measured below the gap by 3% on average, while Abbe numbers were about a quarter too high, and absorption near the edge was often only half the measured."}, "notes": ["If p, d or f levels of Tl and Te form a band edge, spin–orbit coupling mixes them, which can brighten a weak or forbidden transition, though not one that parity forbids, and can shrink the spread between polarisations.", "Coordinates of k are in the reciprocal axes of the conventional cell.", "The remaining notes are on the crystal's structure and ground state.", "Without spin–orbit coupling, a narrow gap in r²SCAN+rVV10 of a compound of Sb, Te, Hg or Tl can be too wide as well as too narrow.", "With spin–orbit coupling a gap in r²SCAN+rVV10 is usually too narrow, so it needn't be nearer the real one than the gap without."], "caution": "Some of these results are doubtful; see the notes after them.", "structure": {"cell": {"a": 8.186, "c": 8.383}, "sites": [["Tl", "4c", 0, 0.5, 0], ["Ba", "2a", 0, 0, 0], ["Sn", "2b", 0, 0, 0.5], ["Te", "8i", 0.1977, 0.1977, 0.308]], "relaxed_in": "r²SCAN+rVV10", "starting_structure": "a calculated one, made by putting other elements into a structure from the Materials Project or the Crystallography Open Database and relaxing it with the learned potential PET-OMat"}, "values": {"refractive_index_at_long_wavelengths": 3.3, "electronic_permittivity": 10.9, "refractive_index_at_589_nm": 3.68, "refractive_index_at_589_nm_by_polarisation": {"across c": 3.56, "along c": 3.94}, "birefringence_at_long_wavelengths": 0.253, "birefringence_at_589_nm": 0.381, "abbe_number": null, "onset_of_direct_absorption_at_1_per_μm_eV": 1.4, "onset_above_band_gap_eV": 0.56, "onset_of_direct_absorption_at_10_per_μm_eV": 1.72, "direct_absorption_at_589_nm_per_μm": 13, "efficiency_of_an_ideal_solar_cell_0.5_μm_thick_by_direct_absorption_percent": 18.3}, "ground_state": {"method": "r²SCAN+rVV10", "program": "dft", "energy_above_hull_meV_per_atom": 0, "magnetic_order": "none"}, "notes_on_the_results": {"notes": ["Every transition is moved up by 0.25 eV, which makes the least direct gap 1.00 eV, as in HSE06. The band gap in HSE06 is 0.84 eV, and without phonons nothing is absorbed between the two.", "The transition across r²SCAN+rVV10's least direct gap, at a point near k = (0, 0, 0.75), is forbidden or nearly so: its Kane energy 2|p|²/m is under 0.01 eV. The first transition at that point whose mean Kane energy is 1 eV or more lies 1.22 eV higher.", "Direct absorption that is under 1 per μm, but can still matter in a thick piece, begins at the least direct gap of 1.00 eV.", "Some polarisation reaches 1 per μm at 1.32 eV, and at 1.69 eV all of them do, a spread of 0.37 eV. By axis, it is first reached at 1.32 eV across c and 1.69 eV along c.", "Up to 8 eV, the mean ε₂, smoothed by 0.1 eV, has peaks of 6.1 at 1.9 eV, 13 at 2.9 eV and 15 at 3.9 eV.", "Light of 589 nm lies above the direct gap, so the index there is the real part of a complex one, which we haven't tested and which can change fast with the wavelength. The mean index rises by 0.4212 from 656 to 486 nm, for an Abbe number of 6.4, which doesn't count, since the crystal absorbs at or near those wavelengths.", "Sunlight (AM1.5G) offers 52.4 mA/cm² above the band gap of 0.84 eV, of which a film 500 nm thick on a mirror, with no reflection at its front, absorbs 36.3 by direct transitions. With only the radiative loss of a perfect absorber with that gap, a film's efficiency would be 18.3%.", "Spin–orbit coupling, which is left out, narrows the least direct gap by 0.06 eV, and may move the onsets by as much.", "The onsets share the error of HSE06's gap. In our tests on 27 semiconductors to which it gave under 1 eV, HSE06 missed the measured gap by 0.2 eV on average."]}, "run_times": {"this_property": ["HSE06 single point with band energies (8 atoms, 4×4×4 k-mesh, bands at 4 k-points): 24 s on 16 vCPUs (AMD EPYC).", "r²SCAN+rVV10 single point with independent-particle optics (8 atoms, 5×5×5 k-mesh, 111 bands, k·p interpolation between the k-points): 36 s on 4 vCPUs (AMD EPYC).", "r²SCAN+rVV10 single point with independent-particle optics (8 atoms, 5×5×5 k-mesh, 1 k-point for the optics, 19 empty bands): 20 s on 4 vCPUs (AMD EPYC).", "Together these used 10 vCPU-minutes."]}}